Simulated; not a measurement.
{"formula": "HfAl8", "space_group": "I4/mmm", "property": "electric field gradients and quadrupole couplings", "method": {"name": "r²SCAN", "program": "dft", "known_error": "In our tests on 74 crystals, 83 quadrupole couplings of various elements lay typically 10% from the measured ones, and within 25% four times in five, though small ones can be far off."}, "notes": ["The gradients are for atoms at rest. Vzz is the tensor's principal value of largest size. A coupling is the size of eQVzz/h, for the isotope's tabulated quadrupole moment Q (Stone, IAEA, INDC(NDS)-0833, 2021). A site's number counts its element's sites in the structure's order.", "Spin–orbit coupling is left out, which can move the gradients at and beside Hf. In our tests it moved some heavy elements' by next to nothing, and Bi's in Bi₂Se₃ by over half."], "caution": "Some of these results are doubtful; see the notes after them.", "structure": {"cell": {"a": 8.626, "c": 4.007}, "sites": [["Hf", "2a", 0, 0, 0], ["Al", "8h", 0.3313, 0.3313, 0], ["Al", "8i", 0.3357, 0, 0]], "relaxed_in": "r²SCAN", "starting_structure": "a calculated one from the Alexandria database"}, "values": {"sites": {"Hf": {"Vzz_1e21_V_per_m2": 0.32, "asymmetry": 0.0, "isotope": "177Hf", "quadrupole_coupling_size_MHz": 26.0, "highest_NQR_line_MHz": 5.56}, "Al1": {"Vzz_1e21_V_per_m2": 1.2, "asymmetry": 0.79, "Vzz_axis": "at right angles to c", "isotope": "27Al", "quadrupole_coupling_size_MHz": 4.25, "highest_NQR_line_MHz": 1.16}, "Al2": {"Vzz_1e21_V_per_m2": -0.84, "asymmetry": 0.43, "Vzz_axis": "at right angles to c (along its bonds to Al and Hf)", "isotope": "27Al", "quadrupole_coupling_size_MHz": 2.96, "highest_NQR_line_MHz": 0.859}}}, "ground_state": {"method": "r²SCAN", "program": "dft", "energy_above_hull_meV_per_atom": 102, "magnetic_order": "none"}, "notes_on_the_results": {"notes": ["By Löwdin's projections, Al1's p orbital along the axis of Vzz holds 0.63 electrons, and the two across it 0.70 each on average; Al2's p orbital along the axis of Vzz holds 0.75 electrons, and the two across it 0.69 each on average. These counts move charge from anions to cations, so they compare only between sites with like neighbours, and to about 0.03 electron. In our tests an imbalance of under 0.2 electron followed the gradient poorly.", "At Hf, a coarser mesh of k-points may change the gradient by up to a quarter, or by 0.04 × 10²¹ V/m² where it is small."]}, "run_times": {"this_property": ["r²SCAN single point with electric field gradients (9 atoms, 2,880 k-points): 10 s on 16 vCPUs (AMD EPYC).", "r²SCAN single point with electric field gradients (9 atoms, 1,296 k-points): 18 s on 4 vCPUs (Intel Xeon).", "r²SCAN single point (9 atoms, 648 k-points): 10 s on 4 vCPUs (AMD EPYC).", "Together these used 4.5 vCPU-minutes."]}}